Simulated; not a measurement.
{"formula": "BiOCl", "space_group": "P4/nmm", "property": "an insulator's band gap by Slater's half-occupation idea, a semilocal stand-in for GW", "method": {"name": "the DFT-1/2 method, starting from the crystal as relaxed in r²SCAN+rVV10", "program": "VASP 6.6.1; Quantum ESPRESSO 7.5 for the free atoms' tabulated potentials", "run_in": "PBEsol-1/2", "in_general": "Ferreira, Marques and Teles's method (2008) adds to PBEsol the change in an atom's potential on losing half an electron, cut off to give the widest gap. It is self-consistent, without spin–orbit coupling. Against Tran and Blaha's measured gaps (2017), ours average 0.3 eV too wide for 32 semiconductors (at worst 1.0), and too narrow for five wide-gap oxides (0.5), seven wide-gap halides (1.0), and copper(I) oxide and halides (0.9). Quantum ESPRESSO's atomic code gives that change in the potential, and VASP the levels. Our own scripts trim the change, add it to the PAW data, choose the shells and radii, and find the band edges.", "caveats": ["Its base functional and its rule for d shells were kept here partly because the alternatives overshot measured gaps further, and this crystal may have been among those compared."]}, "structure": {"origin_choice": 2, "cell": {"a": 3.887, "c": 7.377}, "sites": [["Bi", "2c", 0.25, 0.25, 0.17], ["O", "2a", 0.75, 0.25, 0], ["Cl", "2c", 0.25, 0.25, 0.6492]], "relaxed_in": "r²SCAN+rVV10", "starting_structure": "a measured one from the Crystallography Open Database"}, "values": {"band_gap_in_PBEsol-1/2_in_eV": 4.44, "excess_of_the_least_direct_gap_over_the_band_gap_in_PBEsol-1/2_in_eV": 0.37}, "notes_on_the_results": {"notes": ["Band gap in PBEsol-1/2, by VASP, on the structure that r²SCAN+rVV10 gave: 4.44 eV, indirect, from a point near k = (0.39, 0, 0.5) to Z. The least direct gap is 4.80 eV, at Z. Here k is in the reciprocal axes of the conventional cell.", "In plain PBEsol, the valence top's projection on the atoms' orbitals is 40% Cl p, 32% O p and 24% Bi s. Bi 6s came to hold a quarter of it once another shell had been corrected. Half an electron was taken from each of Cl 3p, O 2p and Bi 6s.", "The radii were scanned on a coarser k-mesh, where plain PBEsol gives a gap of 2.50 eV. With Cl 3p's potential cut off at 1.55, 1.82 and 2.12 Å, the gap is 4.37, 4.44 and 4.31 eV, against 3.20 without it, so 1.77 Å was taken, at the peak of a curve through those. With O 2p's potential cut off at 1.19, 1.39 and 1.63 Å, the gap is 4.32, 4.44 and 4.31 eV, against 3.26 without it, so 1.38 Å was taken, at the peak of a curve through those. With Bi 6s's potential cut off at 0.87, 1.02 and 1.19 Å, the gap is 4.40, 4.44 and 4.40 eV, against 4.23 without it, so 1.01 Å was taken, at the peak of a curve through those.", "With the correction, the projection is 39% O p, 30% Bi s and 27% Cl p at the valence top, and 76% Bi p and 14% O s at the conduction bottom. Spin–orbit coupling, which is left out, would lower a bottom of Bi p and narrow the gap.", "Band gap in r²SCAN+rVV10 itself, by our DFT code in the ground state: 2.98 eV, indirect, from a point near k = (0.41, 0, 0.48) to Z."]}, "run_times": {"this_calculation": ["VASP, PBEsol-1/2 ground state and band-edge search, with the coarser runs that choose the correction (6 atoms, 72 k-points): 3.3 min on 16 vCPUs (AMD EPYC)."]}}